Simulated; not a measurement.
{"formula": "Cd3BeS4", "space_group": "I-42m", "property": "self-trapping of a carrier as a small polaron", "of": {"carrier": "electron"}, "method": {"name": "r²SCAN supercell at one k-point, searched from several distortions in PBEsol, with the carrier's self-interaction avoided by taking its energy from an orbital of the distorted, neutral cell and its forces from a run with a twentieth of it", "program": "VASP 6.6.1, with our DFT code for the permittivities", "known_error": "In 34 cases in oxides and halides, of which only three were free holes, it agreed with measurement on whether a carrier traps itself."}, "notes": ["A starting distortion around a single atom was calculated for Cd, and for no other element.", "The remaining notes are on the crystal's structure and ground state.", "The gap in r²SCAN is typically 20 to 30% too narrow, by our tests."], "structure": {"cell": {"a": 5.634, "c": 11.119}, "sites": [["Cd", "2a", 0, 0, 0], ["Cd", "4d", 0, 0.5, 0.25], ["Be", "2b", 0, 0, 0.5], ["S", "8i", 0.2186, 0.2186, 0.3887]], "relaxed_in": "r²SCAN", "starting_structure": "a calculated one from the Alexandria database"}, "values": {"trapping_energy_eV": 0.0}, "ground_state": {"method": "r²SCAN", "program": "our DFT code", "energy_above_hull_meV_per_atom": 32, "magnetic_order": "none"}, "notes_on_the_results": {"notes": ["The supercell has 48 atoms, and its images lie 10.5 Å apart. In that cell, at one mean-value k-point, away from Γ, VASP relaxed three starting distortions with PBEsol, in which none bound the electron, and then the likeliest of them with r²SCAN. In r²SCAN, at that k-point, the undistorted cell's lowest empty orbital is 59% on S and 37% on Cd, counting only what lies within spheres about the atoms, which would miss much of it if it is s-like.", "No self-trapped electron was found. From the likeliest starting structure it spread too far to count as localised in both functionals, even when the forces that it exerts on the atoms were artificially increased. So the trapping energy is given as 0. A large polaron, wider than the cell, isn't ruled out."]}, "run_times": {"this_property": ["Our DFT code, r²SCAN single point (8 atoms, 75 k-points): 5 s on 4 vCPUs (AMD EPYC 9R45).", "Our DFT code, r²SCAN DFPT Γ-point phonons, permittivity and Born charges with their ground state (8 atoms, 5×5×5 k-mesh, further k-points of its own for the field's response): 28 s on 16 vCPUs (AMD EPYC).", "pydefect, finite-size charge corrections: 3 s on 4 vCPUs (AMD EPYC)."]}}